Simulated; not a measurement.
{"reaction": "[WOCl(OH)₂(H₂O)₂] + Cl⁻ + H⁺ ⇌ [WOCl₂(OH)(H₂O)₂] + H₂O", "what": "Exchange of hydroxide, oxide or water for Cl⁻, and a proton, to give W(V) with 2 × chloride, at a net charge of 0", "ligand": {"name": "chloride", "as_a_neutral_molecule": "HCl", "SMILES_without_its_movable_protons,_and_with_its_donors_numbered": "[Cl-:1]"}, "about": "An equilibrium in water at 25 °C and infinite dilution, of the sort that decides what wet etches, cleans and polishes dissolve and keep in solution. A complex here has one central atom, and is given in its lowest form found, with whatever number of bound waters that has. Ions and ligands are crossed to fill series, so many of these species would really precipitate, polymerise or react further, or form too slowly to be seen, and none of that is considered.", "series": ["Exchange of hydroxide, oxide or water for Cl⁻, and a proton, to give M(V) with 2 × chloride, at a net charge of 0", "Exchange of hydroxide, oxide or water for L, with a charge of −1, and a proton, to give W(V) with 2 × L, at a net charge of 0", "Exchange of hydroxide, oxide or water for Cl⁻, and a proton, to give W(V) with n × chloride, at a net charge of 0", "Exchange of hydroxide, oxide or water for Cl⁻, and a proton, to give W(V) with 2 × chloride, at a net charge of q"], "method": {"solvent": "There are two models of the water, both inside a continuum. The fuller one gives each solute 12 explicit outer waters, beyond any that are bound to its centre. The other has no outer waters. The continuum has no hydrogen bonds, and hydrates small or highly charged ions too weakly, so without outer waters a reaction that neutralises charge is often too favourable by many powers of ten.", "structures": "The learned potential OrbMol-v2, with a cheap continuum and corrections from DFT, searched the number of bound waters, the donors, the protons' places, the shape and the conformation. The lowest forms were then relaxed in B3LYP-D4 by PySCF, in C-PCM water with SMD's radii, with def2-SVP on H to F, def2-TZVP on heavier atoms (less the main groups' f functions), and diffuse functions on N, chalcogens and halogens. They were ranked by their free energy in ωB97M-V, the main method, less 8 kJ/mol for each bound water, which is our estimate of its gain from outer waters. The lowest was given outer waters, as were any close second and any likely form with one or two more bound waters, which may last only among outer ones. The lowest of those was then taken, by that method and the potential's vibrations, or by DFT's own where those were in doubt. It's used in every method. The model with no outer waters uses the form from which that cluster was begun, which needn't be its own lowest. Except under its clusters, a species is described below as it is with no outer waters.", "outer_waters": "The learned potential searched about 250 arrangements of the outer waters on that form, and B3LYP-D4 relaxed the whole of the likeliest cluster in which the solute keeps its protons and ligands. Its vibrations are from one-sided differences of DFT's forces, less the potential's estimate of their anharmonic error. A solute X has the chemical potential of X(H₂O)₁₂, less that of (H₂O)₁₂ at a twelfth of the liquid's concentration. One minimum so stands for the liquid's many arrangements. Bound waters may come off as it relaxes, which leaves more than 12 outer ones, and those further ones are subtracted at water's own chemical potential. The solute's conformation isn't searched again among the waters, so it may keep an inner hydrogen bond that they would really open. A free ligand, or an ion with only water's ligands, usually has the mean of two or three independent searches. Any CCSD(T) value with outer waters is ωB97M-V's, plus what CCSD(T) changes in the reaction without them, in which each proton is for this counted as H₃O⁺ less H₂O. There is none if a species has another form among the waters.", "free_energies": "All methods share the terms for nuclear motion: a rigid rotor with B3LYP-D4's unscaled harmonic vibrations, from differences of its forces, with Grimme's free-rotor entropy for modes under about 100 cm⁻¹. Small imaginary wavenumbers, which waters' nearly free turns often give, count as real. The terms include the spin's multiplicity and the symmetry number, which for a complex and its clusters is that of its donors on the nearest ideal polyhedron, halved if it's chiral and its ligand isn't. A linear complex has the whole molecule's, if that is larger. Other forms, conformers and orbital degeneracy aren't counted. Solutes are at 1 mol/L, and water is the pure liquid.", "stand_ins": "So it searched again, with a closed-shell element standing in for the centre, for the outer waters of [WOCl(OH)₂(H₂O)₂], and for the outer waters of [WOCl₂(OH)(H₂O)₂]. DFT relaxed both results with the real element, and the second was taken if it was clearly lower or a new form.", "energies": "Final energies are single points by PySCF, in the def2-TZVPD basis with density fitting, in SMD's continuum of water at 25 °C, with SMD18's radii for Br and I and at least 2 Å for each metal. Elements past Kr have def2's scalar-relativistic core potentials, and there is no other relativity, no spin–orbit coupling and no counterpoise correction. The second continuum is C-PCM, with 1.2 times the van der Waals radii (1.32 Å for H, and at least 2.4 Å for metals) and no surface tensions. The values in a vacuum are on the same structures. There most ions with two or more negative charges don't bind their last electrons, which only the basis holds in. Open shells are unrestricted. Several fillings of the centre's open shell were tried where its levels lie close.", "water": "With outer waters, a water molecule's chemical potential is the step from (H₂O)₁₂ to (H₂O)₁₃, by the means of about 16 searches of each. Without them, it's that of one molecule in the continuum, at 55.34 mol/L.", "protons": "With outer waters, the proton's chemical potential is calculated, as the step from (H₂O)₁₂ to H⁺(H₂O)₁₂. Without them it isn't calculated: its hydration free energy is −1112.5 kJ/mol, which Tissandier and colleagues derived from measurements (as given by Kelly, Cramer and Truhlar, J. Phys. Chem. B 111, 408).", "properties": "Charges, spins and Wiberg's bond orders are of ωB97M-V's orbitals in SMD, in intrinsic atomic orbitals that are built on the free atoms' Hartree–Fock orbitals. The frontier levels are that calculation's too, where the lowest empty one is often a diffuse state, and the dipole is about the centre of mass.", "tests": "Of 464 species that were searched again with twice the starts, 13 came out over 14 kJ/mol lower with outer waters, which is 2.5 powers of ten in a constant, and 13 as much higher. The largest fall was 25 kJ/mol. Of 925 searches of outer waters on ions that had several, 1 ended over 25 kJ/mol above their middle one, or the lower of two. Such a stray is left out, but wouldn't be noticed in a complex with a ligand, which nearly always has only one. In 189 reactions with no outer waters, ωB97M-V/def2-QZVPPD was 2.9 kJ/mol from the main method on average (4.2% of their free energies' mean size). In 189 reactions with no outer waters, ωB97M-V by Psi4 was 0.9 kJ/mol from the main method on average (1.3% of their free energies' mean size).", "runs": "The runs below include those on rival forms, whose warnings needn't apply to the forms that are used."}, "results": [{"model": "with 12 outer waters", "equation": "[WOCl(OH)₂(H₂O)₂] + Cl⁻ + H⁺ ⇌ [WOCl₂(OH)(H₂O)₂] + H₂O", "known_error": "We found too few measured constants of this sort to check it. As a rough guide, this is the check of our binding constants. Against 553 binding constants that were measured, or follow from measured constants, ωB97M-V's values with 12 outer waters were 2.5 powers of ten off on average (50% of their mean size), with a mean error of +1.8.", "scatter": "Independent searches of one solute's outer waters scatter by about 6 kJ/mol, which here is a standard deviation of about 1.5 in the value.", "log₁₀ K of exchange": {"ωB97M-V": 1.2, "PBE0-D3(BJ)": 1.7, "r²SCAN-D4": 0.3}, "agreement": "The 3 methods agree in sign, and span 1.4, or 117% of ωB97M-V's value. They share the structures and the model of the water, whose errors aren't in that spread."}, {"model": "with no outer waters", "equation": "[WOCl(OH)₂(H₂O)₂] + Cl⁻ + H⁺ ⇌ [WOCl₂(OH)(H₂O)₂] + H₂O", "known_error": "We found too few measured constants of this sort to check it. As a rough guide, this is the check of our binding constants. Against 553 binding constants that were measured, or follow from measured constants, ωB97M-V's values with no outer waters were 9.3 powers of ten off on average (185% of their mean size), with a mean error of +9.3.", "log₁₀ K of exchange": {"ωB97M-V": 4.8, "PBE0-D3(BJ)": 8.1, "r²SCAN-D4": 6.6, "LC-ωPBE-D3(BJ)": 8.1}, "agreement": "The 4 methods agree in sign, and span 3.3, or 69% of ωB97M-V's value. They share the structures and the model of the water, whose errors aren't in that spread.", "in_another_continuum": {"ωB97M-V in C-PCM": 1.0}}], "free_energy's_parts_kJ_per_mol": {"ωB97M-V energy in a vacuum": -1431.9, "ωB97M-V SMD solvation": 248.8, "the protons' cited hydration": 1112.5, "B3LYP-D4 nuclear motion, with spin and symmetry": 43.2, "total with no outer waters": -27.4, "ωB97M-V change to the model with outer waters": 20.8, "total with 12 outer waters": -6.6}, "species": [{"species": "[WOCl(OH)₂(H₂O)₂]", "spin": "doublet", "spins_tried": ["doublet"], "ωB97M-V_⟨S²⟩": 0.755, "coordination_number": 6, "shape": "distorted octahedral", "opposite_each_other": ["Cl and OH", "H₂O and O", "H₂O and OH"], "bonds_to_the_centre": [{"donor": "Cl", "B3LYP-D4_lengths_Å": [2.437], "ωB97M-V_bond_orders": [0.58]}, {"donor": "O", "B3LYP-D4_lengths_Å": [1.719], "ωB97M-V_bond_orders": [1.8]}, {"donor": "OH", "B3LYP-D4_lengths_Å": [1.945, 1.954], "ωB97M-V_bond_orders": [0.79, 0.74]}, {"donor": "H₂O", "B3LYP-D4_lengths_Å": [2.19, 2.371], "ωB97M-V_bond_orders": [0.32, 0.2]}], "ωB97M-V_charges_e": {"W": 1.8, "Cl": -0.56, "H₂O, on average": 0.17, "OH, on average": -0.45, "O": -0.67}, "ωB97M-V_spin_on_the_centre": 0.96, "most_positive_proton": {"on": "O", "ωB97M-V_charge_e": 0.448, "B3LYP-D4_bond_length_Å": 0.974}, "ωB97M-V_levels_eV": {"highest filled": -8.158, "lowest empty": 0.315}, "ωB97M-V_dipole_D": 11.79, "ωB97M-V_SMD_solvation_energy_kJ_per_mol": -150.1, "B3LYP-D4_zero_point_energy_kJ_per_mol": 209.3, "symmetry_number": 0.5, "searched": {"relaxations by the learned potential": 132, "constitutions ranked by DFT": 8, "forms that DFT began to relax": 7}, "other_forms": [{"form": "[WOCl(OH)₂(H₂O)]", "spin": "doublet", "shape": "square pyramidal", "donors": {"Cl": 1, "OH": 2, "O": 1, "H₂O": 1}, "free_energy_above_it_with_no_outer_waters_kJ_per_mol": {"ωB97M-V": 8.3, "PBE0-D3(BJ)": 2.3, "r²SCAN-D4": 7.4, "LC-ωPBE-D3(BJ)": 5.9}}], "its_clusters_with_outer_waters": [{"hydrogen_bonds_given_to_the_outer_waters": 5, "hydrogen_bonds_taken_from_them": 3, "ωB97M-V_charge_on_them_e": 0.19, "B3LYP-D4_bonds_to_the_centre_Å": {"Cl": [2.468], "O": [1.72], "OH": [1.956, 1.957], "H₂O": [2.12, 2.401]}, "ωB97M-V_chemical_potential_less_that_with_no_outer_waters_kJ_per_mol": -9.2}]}, {"species": "Cl⁻", "spin": "singlet", "ωB97M-V_most_negative_donor's_charge_e": -1.0, "ωB97M-V_levels_eV": {"highest filled": -8.9, "lowest empty": 2.17}, "ωB97M-V_dipole_D": 0.0, "ωB97M-V_SMD_solvation_energy_kJ_per_mol": -269.7, "B3LYP-D4_zero_point_energy_kJ_per_mol": 0.0, "symmetry_number": 1, "its_clusters_with_outer_waters": [{"hydrogen_bonds_given_to_the_outer_waters": 0, "hydrogen_bonds_taken_from_them": 4, "ωB97M-V_charge_on_them_e": -0.25, "ωB97M-V_chemical_potential_less_that_with_no_outer_waters_kJ_per_mol": -32.2}, {"hydrogen_bonds_given_to_the_outer_waters": 0, "hydrogen_bonds_taken_from_them": 4, "ωB97M-V_charge_on_them_e": -0.27, "ωB97M-V_chemical_potential_less_that_with_no_outer_waters_kJ_per_mol": -30.5}, {"hydrogen_bonds_given_to_the_outer_waters": 0, "hydrogen_bonds_taken_from_them": 4, "ωB97M-V_charge_on_them_e": -0.26, "ωB97M-V_chemical_potential_less_that_with_no_outer_waters_kJ_per_mol": -31.9}]}, {"species": "[WOCl₂(OH)(H₂O)₂]", "spin": "doublet", "spins_tried": ["doublet"], "ωB97M-V_⟨S²⟩": 0.756, "coordination_number": 6, "shape": "distorted octahedral", "opposite_each_other": ["Cl and H₂O", "Cl and OH", "H₂O and O"], "bonds_to_the_centre": [{"donor": "Cl", "B3LYP-D4_lengths_Å": [2.367, 2.426], "ωB97M-V_bond_orders": [0.72, 0.61]}, {"donor": "O", "B3LYP-D4_lengths_Å": [1.708], "ωB97M-V_bond_orders": [1.88]}, {"donor": "OH", "B3LYP-D4_lengths_Å": [1.948], "ωB97M-V_bond_orders": [0.76]}, {"donor": "H₂O", "B3LYP-D4_lengths_Å": [2.157, 2.351], "ωB97M-V_bond_orders": [0.35, 0.21]}], "ωB97M-V_charges_e": {"W": 1.7, "Cl, on average": -0.51, "O": -0.6, "OH": -0.45, "H₂O, on average": 0.18}, "ωB97M-V_spin_on_the_centre": 0.95, "most_positive_proton": {"on": "O", "ωB97M-V_charge_e": 0.453, "B3LYP-D4_bond_length_Å": 0.975}, "ωB97M-V_levels_eV": {"highest filled": -8.413, "lowest empty": -0.2}, "ωB97M-V_dipole_D": 13.52, "ωB97M-V_SMD_solvation_energy_kJ_per_mol": -140.2, "B3LYP-D4_zero_point_energy_kJ_per_mol": 177.5, "symmetry_number": 0.5, "searched": {"relaxations by the learned potential": 132, "constitutions ranked by DFT": 10, "forms that DFT began to relax": 7}, "other_forms": [{"form": "[WOCl₂(OH)(H₂O)]", "spin": "doublet", "shape": "square pyramidal", "donors": {"Cl": 2, "H₂O": 1, "OH": 1, "O": 1}, "free_energy_above_it_with_no_outer_waters_kJ_per_mol": {"ωB97M-V": 20.4, "PBE0-D3(BJ)": 13.3, "r²SCAN-D4": 18.2, "LC-ωPBE-D3(BJ)": 18.5}}], "B3LYP-D4_harmonic_wavenumbers_cm⁻¹": "99 121 125 156 158 173 178 179 199 232 247 258 284 296 322 337 360 434 573 594 690 742 977 1563 1585 3701 3740 3756 3774 3820", "B3LYP-D4_atoms_Å": "W 0.000 0.000 0.000; Cl 0.680 -2.158 -0.697; Cl 1.206 -0.141 2.101; O 1.133 0.938 -0.869; O -1.577 -0.089 -1.139; O -1.524 -1.126 1.391; O -1.039 1.691 0.844; H -1.006 1.862 1.802; H -1.957 1.843 0.553; H -1.433 -1.090 2.358; H -1.716 -0.882 -1.681; H -2.465 -0.980 1.195", "its_clusters_with_outer_waters": [{"hydrogen_bonds_given_to_the_outer_waters": 5, "hydrogen_bonds_taken_from_them": 2, "ωB97M-V_charge_on_them_e": 0.33, "B3LYP-D4_bonds_to_the_centre_Å": {"Cl": [2.404, 2.449], "O": [1.716], "OH": [1.951], "H₂O": [2.088, 2.307]}, "ωB97M-V_chemical_potential_less_that_with_no_outer_waters_kJ_per_mol": -21.9}], "the_first_cluster's_B3LYP-D4_atoms_Å": "W 0.000 0.000 0.000; Cl 1.623 -1.125 -1.369; Cl 1.732 0.996 1.416; O -0.225 1.378 -0.998; O -1.384 -1.233 -0.607; O 0.417 -1.740 1.457; O -1.377 0.500 1.487; H -1.090 0.831 2.396; H -2.205 -0.071 1.631; H 0.987 -1.605 2.261; H -1.156 -2.011 -1.179; H -0.396 -2.226 1.769; O -4.055 -0.864 -0.742; H -4.437 -1.652 -1.157; H -3.072 -0.998 -0.782; O -1.799 -3.065 2.187; H -1.844 -3.448 3.076; H -2.505 -2.370 2.149; O -5.010 0.251 3.772; H -5.208 -0.313 4.534; H -4.423 0.969 4.125; O 1.943 -1.683 3.671; H 2.413 -2.554 3.579; H 2.628 -0.998 3.690; O -0.891 -4.941 0.279; H -1.319 -4.324 0.912; H 0.068 -4.807 0.442; O -0.419 -1.200 4.974; H -1.063 -1.761 4.513; H 0.450 -1.438 4.570; O -0.842 1.239 3.933; H -0.661 0.364 4.378; H -0.042 1.774 4.055; O -3.480 -0.968 1.909; H -3.929 -0.957 1.030; H -4.088 -0.556 2.579; O 1.762 -4.074 0.728; H 1.371 -3.175 0.825; H 2.316 -4.033 -0.067; O 3.068 -4.085 3.155; H 2.643 -4.195 2.270; H 2.724 -4.812 3.696; O -3.324 2.244 4.576; H -2.404 1.924 4.412; H -3.356 2.448 5.523; O -0.956 -3.493 -2.047; H -0.041 -3.483 -2.368; H -0.940 -4.086 -1.252"}], "run_times": ["a search by a learned potential (OrbMol-v2, with a cheap continuum), with single points and forces by B3LYP-D4 in C-PCM water in PySCF, 2 runs (13 to 15 atoms): 190 to 253 s each on 8 vCPUs (AMD EPYC).", "relaxation of the likeliest forms by B3LYP-D4 in C-PCM water, in PySCF, 2 runs (12 to 13 atoms): 374 to 420 s each on 8 vCPUs (AMD EPYC).", "a search by a learned potential (OrbMol-v2, with a cheap continuum), with single points by B3LYP-D4 in C-PCM water in PySCF (3 atoms): 18 s on 8 vCPUs (AMD EPYC).", "relaxation of the likeliest forms by B3LYP-D4 in C-PCM water, in PySCF (3 atoms): 17 s on 4 vCPUs (AMD EPYC).", "vibrations by B3LYP-D4 in C-PCM water, in PySCF (3 atoms): 5 s on 4 vCPUs (AMD EPYC).", "def2-TZVPD single points in PySCF, in four functionals in SMD water, and in ωB97M-V also in C-PCM and a vacuum, 10 runs (1 to 13 atoms): 9 to 475 s each on 4 vCPUs (AMD EPYC, Intel Xeon).", "vibrations by B3LYP-D4 in C-PCM water, in PySCF, 4 runs (9 to 13 atoms): 104 to 195 s each on 16 vCPUs (AMD EPYC).", "a search of outer waters by a learned potential (OrbMol-v2, with a cheap continuum), 5 runs (37 to 49 atoms): 419 to 860 s each on 32 vCPUs (AMD EPYC, Intel Xeon).", "relaxation with outer waters by B3LYP-D4 in C-PCM water, in PySCF, 7 runs (37 to 49 atoms): 310 to 1,494 s each on 16 vCPUs (AMD EPYC, Intel Xeon).", "a search of outer waters by a learned potential (OrbMol-v2, with a cheap continuum), with a closed-shell stand-in for the centre, 2 runs (48 to 49 atoms): 819 to 1,448 s each on 32 vCPUs (AMD EPYC, Intel Xeon).", "vibrations with outer waters by B3LYP-D4 in C-PCM water, in PySCF, 9 runs (37 to 49 atoms): 642 to 1,988 s each on 32 vCPUs (AMD EPYC, Intel Xeon).", "def2-TZVPD single points in PySCF, in three functionals in SMD water, 2 runs (48 to 49 atoms): 1,445 to 1,691 s each on 16 vCPUs (AMD EPYC).", "single point by B3LYP-D4 in C-PCM water, in PySCF (1 atoms): 11 s on 4 vCPUs (AMD EPYC).", "def2-TZVPD single points in PySCF, in three functionals in SMD water, 3 runs (37 atoms): 535 to 639 s each on 8 vCPUs (AMD EPYC, Intel Xeon)."]}